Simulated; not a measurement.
{"fragment": "O", "formula": "O", "covered_by": "CH2CHCH2*, 2 in the cell, or 2.0 a nm²", "face": "Rh(111)", "about": "Part of a network of reactions for the thermal atomic layer deposition of Rh on itself. The slab was cut from the crystal at rev-vdW-DF2's lattice (a = 3.811 Å), and is 6.6 Å thick, with its lowest 50% of atoms held. In rev-vdW-DF2's tests of this slab with Cl, CO and an adatom, a finer k-mesh than the energies' moved an energy of adsorption by up to 0.01 eV (0.6%), a wider cell (where the site was the same) by 0.04 eV (2.1%), and more held layers by 0.06 eV (3.0%), where the percentages are of those energies' mean size. The clean slab has no moment in rev-vdW-DF2, but r²SCAN+rVV10 has a magnetic state that is 3 meV an atom lower, which isn't used.", "method": "Plane-wave PAW DFT in our DFT code. rev-vdW-DF2 made the structures and vibrations, from starts that learned potentials proposed, and r²SCAN+rVV10, optB88-vdW and RPBE are single points on those structures. optB88-vdW is close kin to rev-vdW-DF2, so their agreement shows little. RPBE has no dispersion, so it binds large fragments too weakly, to the slab and to each other. A star marks what is adsorbed. Energies are electronic, with no zero-point energy unless they say so. PET-MAD ran with D3 dispersion. The slab is Rh64, with its lowest 32 atoms held, in a cell of 1.01 nm² by 22.5 Å, with a dipole correction. Its k-mesh is 2×2 shifted for structures and 3×3 shifted for energies, which are extrapolated from a Gaussian smearing of 0.2 eV. Each energy had a search for lower electronic states. rev-vdW-DF2's also tested for a magnet, and the other methods have spin only where it found one. In a bond or a structure the slab's atoms are marked (s) and the layer's (l), and z is from the slab's highest atom under the layer alone. Atoms count as bonded within 1.22 times the sum of their covalent radii plus 0.1 Å, and hollows of different stacking aren't told apart. Wavenumbers are with the slab held still, so by the reduced mass the stretch of a bond to one of its atoms is too low, by up to about half where that atom is much the lighter. The layer is held still too, so the stretch of a heavy atom's bond to one of its light atoms can be several times too low. The layer's copies are spectators, and whatever the equation names is added to them. Every structure has that same count, which stay whole on the slab but are arranged anew, and its energy is taken against the layer alone, as its own search arranged it, which needn't be the lowest way. What is added can squeeze the spectators into the rest of a small cell, which can cost more than on a wide face at this coverage. Only a metal atom that is added, bare or in a complex, may bond to spectators, and not if one of its ligands is their like. Any other bond to one counts as another species, and so as another step. Whether such a layer would form, or last at a process's temperature, isn't tested here.", "the_layer_alone_in_rev-vdW-DF2": {"copies_by_their_bonds": {"C to 1 Rh (×3)": 2}}, "known_errors": ["Against 9 binding energies of H, O and small molecules on Ru, Rh and Ir, derived from measurements, the mean absolute error was 0.33 eV (29% of the mean size) in rev-vdW-DF2, 0.49 (43%) in r²SCAN+rVV10, 0.33 (29%) in optB88-vdW and 0.29 (25%) in RPBE. In rev-vdW-DF2, all of them were too strong. RPBE's error is mostly that of NH₃ and two alkanes, which it binds too weakly or not at all. In rev-vdW-DF2, 7 differences between them of over 0.2 eV (0.61 on average) were 25% off, and 100% had the right sign. So rev-vdW-DF2 missed our pass mark (0.2 eV and 25%, with differences under 50% off and 85% right in sign). Trends between faces are barely tested. No measured case had a halogen, a precursor or a large ligand, or was on Mo or a compound.", "That check is of clean faces. Among spectators only two values were checked, water's binding among O on Ru and CO's barrier to burning among O on Rh (with 0.44 of a layer, against the measured 0.5), and the mean absolute error was 0.18 eV (20% of the mean size) in rev-vdW-DF2, 0.33 (37%) in r²SCAN+rVV10, 0.18 (21%) in optB88-vdW and 0.27 (30%) in RPBE. These are too few for a pass.", "A lower arrangement may exist. A fragment that is no step's reactant has seldom had such a start.", "Of 161 random states and tops on covered faces, a search twice as long from another seed found one lower by over 0.1 eV for 29 (18%), by 1.12 eV at most, and only a higher one for 25. It found one for 1 of the 2 that had none.", "In 14 random cases with no spin in the narrower cells, VASP's r²SCAN+rVV10 gave the saddles' heights over their two ends within 0.008 eV of this program's on average (1.0% of their mean size), and 0.04 eV at worst."], "search": "The learned potential PET-MAD relaxed 72 starts, and then 32 changes to the lowest. Some were set aside, as a spectator broke up (9 starts). Another learned potential relaxed the lowest again. DFT relaxed 5 of the proposed structures.", "reaction": "H2O(g) → O* + H2(g)", "its_energy_eV": {"covered": {"rev-vdW-DF2": 0.17, "r²SCAN+rVV10": 0.11, "optB88-vdW": 0.11, "RPBE": 0.59, "range": "0.48 eV, 196% of their mean size (0.06 eV without RPBE)", "signs": "agree"}, "clean": {"rev-vdW-DF2": 0.21, "r²SCAN+rVV10": 0.17, "optB88-vdW": 0.16, "RPBE": 0.61}}, "rise_from_the_clean_face_eV": {"rev-vdW-DF2": -0.05, "r²SCAN+rVV10": -0.05, "optB88-vdW": -0.05, "RPBE": -0.02, "range": "0.03 eV, of values near zero (0.00 eV without RPBE)", "signs": "too near zero to tell"}, "in_rev-vdW-DF2": {"bonded": "O to 3 Rh", "bonded_on_the_clean_face": "O to 3 Rh", "bonds_to_the_slab_Å": {"O1–Rh(s)": [1.99, 2.0, 2.01]}, "bader_charge_e": -0.76, "work_function_eV": {"the_layer_alone": 4.41, "with_it": 4.51}, "wavenumbers_cm-1": "336 349 485", "to_the_nearest_spectators_Å": ["O1–C(l) 3.53", "O1–H(l) 3.56"], "structure_Å": "O1 0.00 0.00 1.13; Rh(s) 0.02 -1.57 -0.10; Rh(s) -1.35 0.77 -0.11; Rh(s) 1.37 0.77 -0.12; C(l) -0.19 3.43 1.98; H(l) 3.24 0.76 2.40"}, "run_times": ["a search for a fragment's layers with the learned potential PET-MAD (136 atoms): 3,012 s on 16 vCPUs (AMD EPYC).", "anneals by molecular dynamics, and relaxations with a learned potential, and not DFT (80 atoms): 85 s on one shared H100.", "relaxations with a learned potential, and not DFT, 2 runs (80 to 81 atoms): 2 s each on one shared H100.", "rev-vdW-DF2 relaxation of a slab in our DFT code, 9 runs (80 to 81 atoms): 67 to 222 s each on 16 vCPUs (AMD EPYC, Intel Xeon).", "rev-vdW-DF2 single point on a slab in our DFT code, with a search for lower electronic states, 4 runs (80 to 81 atoms): 34 to 1,005 s each on 16 vCPUs (AMD EPYC, Intel Xeon).", "a search for a fragment's poses with the learned potential PET-MAD (65 atoms): 32 s on 16 vCPUs (AMD EPYC).", "a search for a fragment's poses among spectators with the learned potential PET-MAD (81 atoms): 167 s on 16 vCPUs (AMD EPYC).", "r²SCAN+rVV10 single point on a slab in our DFT code, with a search for lower electronic states, 2 runs (80 to 81 atoms): 276 to 722 s each on 16 vCPUs (AMD EPYC, Intel Xeon).", "optB88-vdW single point on a slab in our DFT code, with a search for lower electronic states, 2 runs (80 to 81 atoms): 52 to 109 s each on 16 vCPUs (AMD EPYC, Intel Xeon).", "RPBE single point on a slab in our DFT code, with a search for lower electronic states, 2 runs (80 to 81 atoms): 37 to 67 s each on 16 vCPUs (AMD EPYC).", "rev-vdW-DF2 force constants of an adsorbate by finite differences in our DFT code (81 atoms): 97 s on 16 vCPUs (AMD EPYC)."]}